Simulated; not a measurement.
{"formula": "CeGdCu2O2S2", "space_group": "P4mm", "property": "relaxed structure and formation energy", "method": {"name": "r²SCAN", "program": "dft", "known_error": "On compounds other than oxides and halides in our tests, it missed measured formation enthalpies by 0.06 eV per atom and volumes by 1.6% on average."}, "notes": ["A learned potential took the relaxation's first steps, and DFT finished it. No distortion of lower symmetry was looked for, except any that an order of spins or orbitals brings, so the crystal may be unstable against one.", "The hull is built from a list of measured and predicted phases of these elements, in the same method. Most of those were relaxed by a learned potential and then loosely by DFT, which in a few left the potential's cell as it was.", "In our tests the cohesive energies of 22 transition metals missed by 0.4 eV per atom on average, and a compound carries its elements' errors in proportion.", "A label such as S1 counts that element's sites, in the structure's order.", "Our list of phases has no other structure of this formula, so none was compared.", "r²SCAN leaves the 4f electron of trivalent Ce at the Fermi level, which can make an insulator a metal. A partly filled 4f shell has several states in r²SCAN, and a calculation can end in one that is up to 0.1 eV per atom above the lowest. r²SCAN binds monovalent Cu in oxides too weakly against divalent Cu and the metal, by about 0.1 eV for each Cu atom in our test against measurement. So it makes Cu₂O unstable against CuO and Cu, though the real one is stable.", "Beside the open 4f shell of trivalent Ce, Eu or Yb, the gap in r²SCAN usually opens at the 4f levels, and was 4 to 8 times too narrow in our tests on five oxides.", "r²SCAN can choose the wrong magnetic order, or give one to a crystal that really has none.", "The moment on Ce is the spin alone, without the orbital moment, which opposes the spin and is usually larger."], "caution": "Some of these results are doubtful; see the notes after them.", "structure": {"cell": {"a": 3.891, "c": 8.428}, "sites": [["Ce", "1a", 0, 0, 0], ["Gd", "1b", 0.5, 0.5, 0.2888], ["Cu", "2c", 0.5, 0, 0.6422], ["O", "2c", 0.5, 0, 0.1516], ["S", "1a", 0, 0, 0.4775], ["S", "1b", 0.5, 0.5, 0.8097]], "relaxed_in": "r²SCAN", "before_relaxation": {"source": "a calculated one from the Open Quantum Materials Database", "space_group": "P4mm", "cell": {"a": 3.919, "c": 8.439}, "sites": [["Ce", "1a", 0, 0, 0], ["Gd", "1b", 0.5, 0.5, 0.2896], ["Cu", "2c", 0.5, 0, 0.6429], ["O", "2c", 0.5, 0, 0.1572], ["S", "1a", 0, 0, 0.4822], ["S", "1b", 0.5, 0.5, 0.8138]]}}, "values": {"formation_energy_eV_per_atom": -2.206, "energy_above_hull_meV_per_atom": 36, "cohesive_energy_eV_per_atom": 5.63, "band_gap_eV": 0.27, "gap_is_direct": false, "least_direct_gap_eV": 0.28, "density_g_per_cm3": 6.78, "volume_Å3_per_atom": 15.95, "magnetic_order": "ferrimagnetic", "kind_of_order_is_decided_in_this_method": false, "net_moment_μB_per_formula_unit": 6.0, "dimensions_of_bonding": 3, "is_polar": true, "nearest_neighbours_Å": {"Gd–O": 2.26, "Ce–O": 2.33, "Cu–S": 2.39}, "neighbours": {"Ce": "4 O at 2.33 Å and 4 S at 3.18 Å", "Gd": "4 O at 2.26 Å and 4 S at 3.18 Å", "Cu": "4 S (2 at 2.39 and 2 at 2.40 Å) and 4 Cu at 2.75 Å [CuS₄ tetrahedron]", "O": "2 Gd at 2.26 Å and 2 Ce at 2.33 Å", "S1": "4 Cu at 2.39 Å and 4 Gd at 3.18 Å", "S2": "4 Cu at 2.40 Å and 4 Ce at 3.18 Å"}, "shortest_distances_of_other_pairs_Å": {"Gd–Cu": 3.56, "Ce–Cu": 3.59, "Ce–Gd": 3.67, "Ce–Ce": 3.89, "Gd–Gd": 3.89}, "lowest_mixture_of_other_formulas": [{"formula": "Ce4Cu3O4S4", "space_group": "I-42m", "share_of_atoms": 0.469, "formation_energy_eV_per_atom": -2.413, "structure_is_from": "the Materials Project"}, {"formula": "Gd2O2S", "space_group": "P-3m1", "share_of_atoms": 0.312, "formation_energy_eV_per_atom": -3.422, "structure_is_from": "the Materials Project"}, {"formula": "Cu3S2", "space_group": "P-42_1m", "share_of_atoms": 0.156, "formation_energy_eV_per_atom": -0.267, "structure_is_by_analogy": true}, {"formula": "Cu", "share_of_atoms": 0.062}], "energy_above_that_mixture_meV_per_atom": 36}, "notes_on_the_results": {"notes": ["Through its 4 O and 4 S, Ce shares faces with 4 Ce, edges with 4 Gd and 4 Cu, and corners with 4 Ce and 8 Cu. Through its 4 O and 4 S, Gd shares faces with 4 Gd, edges with 4 Ce and 4 Cu, and corners with 4 Gd and 8 Cu. Through its 4 S, Cu shares edges with 2 Ce, 2 Gd and 4 Cu, and corners with 4 Ce, 4 Gd and 4 Cu (Cu–S–Cu 108 to 109°).", "The formation energy is relative to fcc Ce, ferromagnetic hcp Gd, fcc Cu, O₂ molecules and orthorhombic S₈.", "The magnetic order is undecided, since the lowest states are too close to rank with confidence.", "The gap depends on the order: in r²SCAN and on the same k-points, another state, with opposed spins and no net moment, has a gap that is 0.17 eV wider.", "A distortion to a lower symmetry shifts atoms by up to 0.02 Å, which is averaged out in the structure that is given. Before that averaging, Ce has 4 O (1 at 2.30, 2 at 2.33 and 1 at 2.35 Å).", "The band gap is indirect, from a point near k = (0.11, 0, 0.5) to Z. At their nearest, the two edges' k-points lie 0.18 Å⁻¹ apart. Both edges of the gap belong to the minority spin. The least direct gap within one spin lies at Z. Here k is in the reciprocal axes of the conventional cell."]}, "run_times": {"relaxation_and_ground_state": ["The learned potential PET-OMat, first guess at the structure, which DFT may not use (8 atoms): 12 s on 4 vCPUs (AMD EPYC).", "r²SCAN single point, 5 runs (8 atoms, spin-polarised): from 40 s (384 k-points, light settings) to 4.0 min (648 k-points) on 4 vCPUs, summing to 8.6 min.", "r²SCAN single point, 9 runs (spin-polarised): from 28 s (16 atoms, 196 k-points, light settings) to 8.8 min (16 atoms, 192 k-points, light settings) on 16 vCPUs, summing to 31 min.", "r²SCAN relaxation, 4 runs (spin-polarised): from 2.9 min (8 atoms, 294 k-points, 8 steps) to 12 min (16 atoms, 168 k-points, 4 steps) on 16 vCPUs (Intel Xeon), summing to 36 min.", "r²SCAN relaxation, with its SCF unconverged (16 atoms, 72 k-points, spin-polarised): 2.2 min on 16 vCPUs (Intel Xeon).", "r²SCAN single point with band energies, 2 runs (8 atoms, 294 k-points, spin-polarised): 3.9 min (bands at 31 k-points) and 5.2 min (bands at 284 k-points) on 16 vCPUs (Intel Xeon).", "Together these used 21 vCPU-hours."]}}